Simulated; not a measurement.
{"formula": "C4H8N4O2", "space_group": "P-1", "property": "refractive index and optical absorption", "method": {"name": "r²SCAN+rVV10 by independent particles, moved to HSE06's gap, without excitons, local fields, phonons or spin–orbit coupling", "program": "dft", "known_error": "In our tests on three crystals of molecules or rare-gas atoms the refractive index was 6 to 9% too high, partly because their relaxed cells are denser than the measured ones."}, "notes": ["Local fields, which are strong in a molecule or a molecular ion, would lower the index most along its bonds, and can halve the birefringence, though they hardly changed a carbonate's.", "The onsets rest on HSE06's gap, which is too narrow in such crystals, and leave out excitons, which lower a real edge and so take back much of that error, or reverse it. In our two tests, that gap lay 0.3 and 0.4 eV above the measured edge of absorption.", "Coordinates of k are in the reciprocal axes of the conventional cell.", "The remaining notes are on the crystal's structure and ground state.", "In a crystal of molecules, the gap in r²SCAN+rVV10 was typically 35 to 45% narrower than by G₀W₀ in our tests."], "values": {"refractive_index_at_long_wavelengths": 1.73, "electronic_permittivity": 3.0, "refractive_index_at_589_nm": 1.77, "refractive_index_at_589_nm_by_polarisation": {"at 33° from a": 1.48, "at 31° from b": 1.84, "at 31° from c": 1.96}, "birefringence_at_long_wavelengths": 0.431, "birefringence_at_589_nm": 0.483, "abbe_number": 25, "onset_of_direct_absorption_at_1_per_μm_eV": 4.9, "onset_above_band_gap_eV": 0.0, "onset_of_direct_absorption_at_10_per_μm_eV": 5.01, "direct_absorption_at_589_nm_per_μm": 0, "efficiency_of_an_ideal_solar_cell_0.5_μm_thick_by_direct_absorption_percent": 0.0}, "structure": {"cell": {"a": 3.851, "b": 8.559, "c": 9.493, "alpha": 83.97, "beta": 87.32, "gamma": 80.16}, "sites": [["C", "2i", 0.0796, 0.4409, 0.2164], ["C", "2i", 0.0919, 0.2381, 0.4116], ["C", "2i", 0.1331, 0.8042, 0.7978], ["C", "2i", 0.1598, 0.3893, 0.356], ["H", "2i", 0.1198, 0.6229, 0.963], ["H", "2i", 0.1258, 0.0678, 0.5817], ["H", "2i", 0.2769, 0.4639, 0.4187], ["H", "2i", 0.2414, 0.2825, 0.8418], ["H", "2i", 0.3017, 0.2359, 0.6066], ["H", "2i", 0.3472, 0.9975, 0.8351], ["H", "2i", 0.3579, 0.8523, 0.9781], ["H", "2i", 0.3666, 0.7144, 0.1873], ["O", "2i", 0.1288, 0.5731, 0.149], ["O", "2i", 0.4651, 0.2105, 0.8281], ["N", "2i", 0.0523, 0.8576, 0.6657], ["N", "2i", 0.0699, 0.6599, 0.8579], ["N", "2i", 0.1616, 0.1812, 0.5457], ["N", "2i", 0.2776, 0.8934, 0.8784]], "relaxed_in": "r²SCAN+rVV10", "starting_structure": "a measured one from the Crystallography Open Database"}, "ground_state": {"method": "r²SCAN+rVV10", "program": "dft", "energy_above_hull_meV_per_atom": 66, "magnetic_order": "none"}, "notes_on_the_results": {"notes": ["Every transition is moved up by 0.83 eV, which makes the least direct gap 4.90 eV, as in HSE06. That is also its band gap.", "The transition across r²SCAN+rVV10's least direct gap, at the zone-boundary point k = (0.5, 0.5, 0.5), is allowed: its Kane energy 2|p|²/m is 1.43 eV, as a mean over polarisations.", "Some polarisation reaches 1 per μm at 4.90 eV, and at 5.24 eV all of them do, a spread of 0.34 eV. The first polarisation lies at 34° from b and the last at 40° from a, 88° apart.", "Up to 12 eV, the mean ε₂, smoothed by 0.1 eV, has peaks of 4.7 at 5.2 eV, 4.6 at 6.1 eV and 2.6 at 7.3 eV."]}, "run_times": {"this_property": ["HSE06 single point with band energies (36 atoms, 20 k-points, bands at 7 k-points): 17 s on 16 vCPUs (AMD EPYC).", "r²SCAN+rVV10 single point with independent-particle optics (36 atoms, 64 k-points, 136 bands, k·p interpolation between the k-points): 23 s on 16 vCPUs (AMD EPYC).", "r²SCAN+rVV10 single point with independent-particle optics (36 atoms, 64 k-points, 1 k-point for the optics, 53 empty bands): 24 s on 16 vCPUs (AMD EPYC).", "Together these used 17 vCPU-minutes."]}}